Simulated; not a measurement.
{"material": "amorphous SiO₂/largely crystalline HfO₂ with an oxide layer of Y, at 10.9×10¹⁴ cations/cm²", "family": "thinner and thicker dipole layers between amorphous silica and largely crystalline hafnia", "design": {"dopant": "Y", "codopant": null, "share": 50, "cations": 12}, "added_cations_1e14_per_cm2": {"Y": 10.88}, "method": "Learned potentials made this structure. NEP89 quenched the two films, and PET-MAD relaxed them, and then, with every mass set to 25 u, melted the middle of the stack at 5000 K, held it at 3200 K for 4.5 ps, cooled it to 1400 K in 9 ps and then to 100 K, and relaxed it. r²SCAN at 500 eV (PAW, Γ point, dipole correction) then relaxed it for up to 12 steps, towards 0.12 eV/Å. Atoms tagged 0 stayed where the potentials put them, and those tagged 2 moved as one body. The undoped stacks' and crystalline oxides' values were calculated beforehand in the DFT code, with the same PAW files. A threshold shift is the vacuum step of a blank, which is the same stack with a layer of HfO₂, less this stack's. The blank's layer has as many cations as this one. What HSE06 adds to the blank is taken from a blank with eight. No cell was tested for whether bonds still join the silica to the hafnia.", "check_against_measurements": "At this dose the method failed its check. With La, Al and Y, mean shifts from the blank were 0.37 V off, where predicting no shift gives 0.29, though the three came out in the measured order. From the stack with no layer, which wasn't the check's zero, they were 0.20 V off. The measured values were interpolated or scaled from other doses, and the other elements and quantities are unchecked at this one. Measured with Y alone, in other stacks: −0.14 V for 0.1 nm of its oxide, and −0.22 V for 0.7 nm (Zheng et al., IEEE Transactions on Electron Devices, 2022).", "limits": "There is no silicon channel, gate metal or fixed charge, and the layer was put at the interface by hand. The potentials have no explicit long-range electrostatics. PET-MAD's energies favour large dipoles more than r²SCAN's do, so it probably exaggerates differences between layers. The slab's free faces can set its gap. The melt's height is fixed by an assumed volume for each oxide, which the added thickness mostly repeats.", "note": "This is one small glass. Its step scatters from glass to glass by 0.6 to 1.2 V, depending on the layer, so only the mean of many is a prediction. A state's shares are as the DFT code divides it among the atoms, and another division would give other shares.", "zero_of_the_shifts": "The blank only adds HfO₂ to HfO₂, which should shift nothing, yet its vacuum step lies 0.41 ± 0.05 V from that of the stack with no layer, for an unknown cause. So the zero of these shifts is unsure by about that much, and those from the blank were mostly more negative than the measured ones.", "threshold_shift_of_all_cells_V": {"mean": -0.667, "standard_error": 0.079, "cells": 128, "mean_from_the_stack_with_no_layer": -0.257}, "r2SCAN": {"vacuum_step_hafnia_less_silica_eV": -0.164, "slab_gap_eV": 3.935, "highest_filled_state_shares": {"O": 0.96, "Si": 0.0, "Hf": 0.03, "Y": 0.01}, "lowest_empty_state_shares": {"O": 0.69, "Si": 0.25, "Hf": 0.0, "Y": 0.06}, "threshold_shift_V": -1.767, "largest_force_left_eV_per_angstrom": 0.194, "dopants": {"Y": {"effective_coordination_number": 5.0, "oxygen_bond_angstrom": 2.261, "share_of_its_oxygens_on_Si": 0.26, "share_of_its_oxygens_on_Hf": 0.72}}, "Si_O_Si_bridges": 43, "oxygens_on_one_Si": 10, "O_O_bonds": 0}, "structure_from_the_learned_potentials": {"cell_angstrom": [10.5, 10.5, 30.0], "elements": "O O O Si O Si O Si O O O Si Si O Si O Si O O Si O O O Si Si O O O Si Si O Si O Si O Si O Si O Si O O Si O Si O O O O Si O O O O O O O O O O Si O Si O Si O O O O O Si O O O O O Hf O Hf Hf Hf Hf O O O O Hf O O Hf O O Hf O O Hf O O Hf O O O Hf O O O O Hf O Hf Hf O O O Hf O Hf O Hf O Hf O O Hf O O O O O O O O O O Hf Hf O Hf O Hf O O Hf O O Y Y O Y Y O O O O O Y Y O O Y O O O O O O Y Y Y O Y O O Y", "tags": "000101100101110000010110110111000110101010011011010010101100001101010001111121112211212122222212221121112121221222111212111222212112112122122112111111111111111111111111111111", "positions_angstrom": [[5.747, 2.725, 7.354], [1.735, 3.892, 5.385], [0.318, 4.396, 7.532], [6.003, 3.376, 8.865], [6.294, 5.914, 7.214], [6.498, 3.486, 11.866], [1.8, 4.029, 9.511], [0.259, 4.372, 5.904], [9.318, 0.576, 5.124], [7.975, 4.387, 11.701], [5.131, 6.697, 5.118], [8.34, 8.383, 12.376], [0.629, 5.006, 9.002], [0.956, 0.263, 11.786], [8.843, 1.992, 5.784], [10.344, 5.91, 5.501], [7.461, 5.685, 8.316], [9.013, 8.357, 5.764], [1.593, 8.544, 7.488], [5.219, 8.609, 11.503], [6.5, 4.325, 5.163], [5.348, 8.683, 9.854], [9.076, 9.59, 11.623], [5.953, 2.95, 5.765], [1.42, 8.102, 9.02], [4.66, 7.229, 12.223], [3.918, 0.04, 8.35], [9.89, 5.001, 10.154], [8.54, 5.682, 10.843], [4.155, 8.909, 8.753], [9.634, 3.344, 5.294], [9.035, 6.769, 5.966], [1.346, 0.962, 8.156], [3.311, 4.006, 10.154], [6.631, 2.477, 13.077], [6.416, 5.857, 5.585], [0.338, 8.891, 9.895], [2.049, 9.017, 6.005], [6.299, 2.768, 10.377], [10.226, 0.905, 8.187], [7.466, 6.325, 9.803], [4.352, 7.884, 7.457], [3.193, 3.701, 6.113], [1.092, 6.535, 8.971], [4.163, 5.673, 12.352], [0.735, 9.336, 5.148], [2.876, 8.43, 9.647], [3.244, 5.36, 11.059], [9.304, 1.963, 7.353], [3.501, 1.59, 15.642], [8.743, 6.346, 7.538], [9.842, 10.011, 7.46], [3.466, 2.638, 10.935], [4.4, 3.028, 5.2], [6.726, 8.604, 12.199], [3.531, 5.275, 6.594], [5.465, 4.694, 12.194], [4.606, 4.197, 9.124], [7.236, 1.981, 5.449], [2.794, 10.474, 6.112], [9.833, 9.723, 5.86], [7.792, 6.409, 5.01], [10.355, 10.162, 10.805], [9.312, 1.884, 13.857], [3.943, 6.858, 6.22], [9.823, 0.835, 9.762], [7.516, 4.09, 8.633], [8.864, 6.904, 11.844], [2.828, 7.73, 5.407], [3.059, 2.506, 7.236], [2.815, 0.906, 7.465], [4.431, 9.849, 12.082], [0.024, 9.789, 18.639], [3.024, 1.063, 14.199], [0.314, 7.35, 19.564], [2.125, 8.266, 21.33], [0.467, 5.623, 24.56], [4.526, 5.467, 17.423], [9.394, 6.447, 18.435], [1.823, 0.376, 18.419], [2.218, 8.288, 23.455], [7.466, 5.624, 24.56], [1.654, 0.296, 20.542], [4.666, 8.515, 16.383], [7.467, 6.876, 22.976], [5.928, 2.597, 21.175], [9.216, 8.287, 23.458], [4.751, 7.438, 19.352], [7.464, 4.152, 23.172], [5.713, 3.036, 23.462], [0.465, 9.402, 23.172], [9.214, 4.476, 24.987], [7.467, 0.372, 24.566], [7.464, 1.625, 22.984], [6.15, 5.502, 21.012], [0.466, 0.371, 24.566], [5.721, 9.724, 24.987], [2.216, 4.474, 24.989], [9.401, 3.119, 17.471], [0.139, 4.685, 18.771], [7.469, 9.405, 23.168], [4.871, 0.106, 20.49], [7.546, 3.886, 20.448], [8.773, 5.606, 20.386], [5.711, 1.668, 24.938], [6.95, 6.402, 15.207], [2.214, 6.916, 24.927], [0.236, 1.885, 20.758], [5.716, 6.919, 24.929], [3.965, 5.624, 24.558], [4.81, 5.37, 19.457], [3.962, 4.15, 23.169], [9.214, 9.723, 24.99], [9.218, 1.666, 24.938], [0.261, 9.152, 20.591], [9.471, 0.32, 20.928], [7.39, 7.114, 20.804], [2.213, 1.664, 24.94], [1.84, 4.558, 14.78], [5.713, 4.478, 24.984], [3.965, 8.792, 20.567], [7.226, 10.348, 18.776], [6.617, 4.569, 18.747], [2.214, 3.033, 23.464], [0.466, 6.875, 22.974], [3.966, 6.876, 22.974], [2.218, 9.722, 24.985], [3.936, 3.613, 19.55], [9.218, 6.917, 24.932], [9.054, 8.28, 21.388], [2.066, 2.891, 21.314], [0.466, 1.624, 22.982], [8.422, 2.623, 19.138], [3.062, 9.21, 18.7], [9.214, 3.036, 23.463], [3.922, 1.982, 20.63], [3.963, 1.625, 22.982], [5.719, 8.288, 23.455], [7.84, 7.634, 18.924], [3.968, 0.371, 24.565], [3.97, 9.404, 23.171], [9.297, 3.156, 21.429], [8.696, 9.747, 17.512], [0.466, 4.151, 23.172], [1.369, 2.962, 13.482], [2.179, 3.995, 17.958], [6.47, 4.776, 16.612], [0.744, 2.14, 18.757], [0.615, 1.422, 14.976], [5.212, 10.246, 17.697], [7.171, 9.861, 16.048], [8.808, 5.157, 16.936], [0.543, 3.258, 16.176], [8.531, 8.381, 13.965], [5.027, 1.201, 16.021], [7.181, 0.289, 20.972], [2.988, 0.949, 12.094], [3.177, 3.186, 15.862], [7.652, 2.961, 16.307], [7.424, 1.429, 14.916], [2.643, 5.776, 19.402], [5.937, 8.499, 21.381], [9.478, 7.882, 16.866], [1.883, 5.739, 16.418], [2.297, 0.736, 16.483], [3.575, 1.336, 18.706], [0.936, 5.668, 20.736], [6.15, 8.318, 14.831], [9.152, 6.565, 15.136], [10.488, 5.19, 13.998], [3.224, 7.231, 17.497], [3.332, 5.434, 13.711], [9.456, 0.918, 16.603], [10.008, 3.476, 12.683]]}, "structure_after_r2SCAN": {"cell_angstrom": [10.5, 10.5, 30.0], "elements": "O O O Si O Si O Si O O O Si Si O Si O Si O O Si O O O Si Si O O O Si Si O Si O Si O Si O Si O Si O O Si O Si O O O O Si O O O O O O O O O O Si O Si O Si O O O O O Si O O O O O Hf O Hf Hf Hf Hf O O O O Hf O O Hf O O Hf O O Hf O O Hf O O O Hf O O O O Hf O Hf Hf O O O Hf O Hf O Hf O Hf O O Hf O O O O O O O O O O Hf Hf O Hf O Hf O O Hf O O Y Y O Y Y O O O O O Y Y O O Y O O O O O O Y Y Y O Y O O Y", "tags": "000101100101110000010110110111000110101010011011010010101100001101010001111121112211212122222212221121112121221222111212111222212112112122122112111111111111111111111111111111", "positions_angstrom": [[5.747, 2.725, 7.354], [1.735, 3.892, 5.385], [0.318, 4.396, 7.532], [6.038, 3.351, 8.859], [6.294, 5.914, 7.214], [6.665, 3.359, 11.789], [1.859, 4.026, 9.429], [0.259, 4.372, 5.904], [9.318, 0.576, 5.124], [8.103, 4.297, 11.625], [5.131, 6.697, 5.118], [8.487, 8.334, 12.225], [0.688, 5.011, 8.971], [1.083, 0.2, 11.792], [8.843, 1.992, 5.784], [10.344, 5.91, 5.501], [7.461, 5.685, 8.316], [9.013, 8.357, 5.764], [1.593, 8.544, 7.488], [5.373, 8.493, 11.332], [6.5, 4.325, 5.163], [5.492, 8.654, 9.69], [9.134, 9.6, 11.504], [5.953, 2.95, 5.765], [1.493, 8.101, 9.024], [4.852, 7.068, 11.939], [3.918, 0.04, 8.35], [9.954, 4.941, 10.084], [8.612, 5.613, 10.799], [4.212, 8.919, 8.725], [9.634, 3.344, 5.294], [9.035, 6.769, 5.966], [1.346, 0.962, 8.156], [3.382, 3.932, 10.033], [6.798, 2.333, 12.968], [6.416, 5.857, 5.585], [0.428, 8.934, 9.862], [2.049, 9.017, 6.005], [6.381, 2.652, 10.3], [10.226, 0.905, 8.187], [7.507, 6.297, 9.809], [4.352, 7.884, 7.457], [3.193, 3.701, 6.113], [1.146, 6.54, 8.975], [4.335, 5.552, 12.241], [0.735, 9.336, 5.148], [2.957, 8.411, 9.634], [3.275, 5.156, 11.087], [9.304, 1.963, 7.353], [3.866, 1.557, 15.344], [8.743, 6.346, 7.538], [9.842, 10.011, 7.46], [3.549, 2.442, 10.508], [4.4, 3.028, 5.2], [6.873, 8.482, 12.033], [3.531, 5.275, 6.594], [5.596, 4.544, 12.051], [4.707, 4.272, 9.093], [7.236, 1.981, 5.449], [2.794, 10.474, 6.112], [9.833, 9.723, 5.86], [7.792, 6.409, 5.01], [10.453, 10.187, 10.794], [9.581, 1.884, 13.395], [3.943, 6.858, 6.22], [9.906, 0.884, 9.778], [7.516, 4.09, 8.633], [9.044, 6.852, 11.734], [2.828, 7.73, 5.407], [3.059, 2.506, 7.236], [2.815, 0.906, 7.465], [4.541, 9.691, 11.906], [0.339, 9.747, 18.184], [3.631, 1.122, 13.828], [0.815, 7.321, 19.106], [2.585, 8.426, 20.836], [0.906, 5.771, 24.041], [4.887, 5.509, 16.987], [9.886, 6.421, 17.976], [2.096, 0.378, 17.921], [2.657, 8.435, 22.936], [7.904, 5.772, 24.041], [1.977, 0.375, 20.052], [4.848, 8.394, 15.943], [7.906, 7.024, 22.457], [6.369, 2.73, 20.731], [9.655, 8.435, 22.939], [5.115, 7.588, 18.83], [7.903, 4.3, 22.653], [6.152, 3.184, 22.943], [0.904, 9.55, 22.653], [9.653, 4.624, 24.468], [7.906, 0.519, 24.047], [7.903, 1.773, 22.465], [6.588, 5.686, 20.533], [0.905, 0.518, 24.047], [6.159, 9.872, 24.468], [2.655, 4.622, 24.47], [9.795, 3.161, 17.166], [0.515, 4.61, 18.402], [7.908, 9.553, 22.65], [5.239, 0.285, 19.79], [7.942, 4.038, 20.038], [9.183, 5.74, 19.908], [6.15, 1.816, 24.419], [7.259, 6.179, 14.81], [2.653, 7.064, 24.408], [0.565, 1.926, 20.262], [6.155, 7.067, 24.41], [4.404, 5.771, 24.039], [5.24, 5.524, 18.998], [4.401, 4.298, 22.65], [9.653, 9.87, 24.471], [9.656, 1.814, 24.419], [0.697, 9.163, 20.117], [9.856, 0.382, 20.491], [7.83, 7.298, 20.292], [2.652, 1.812, 24.421], [2.076, 4.41, 14.555], [6.152, 4.626, 24.465], [4.39, 8.95, 20.081], [7.657, 10.319, 18.291], [7.065, 4.683, 18.308], [2.653, 3.181, 22.946], [0.904, 7.023, 22.455], [4.405, 7.024, 22.455], [2.657, 9.869, 24.466], [4.57, 3.691, 19.108], [9.657, 7.065, 24.413], [9.506, 8.343, 20.879], [2.441, 3.081, 20.734], [0.904, 1.771, 22.464], [8.697, 2.562, 18.832], [3.427, 9.339, 18.224], [9.653, 3.184, 22.944], [4.29, 2.107, 20.154], [4.402, 1.772, 22.463], [6.158, 8.435, 22.936], [8.343, 7.726, 18.365], [4.407, 0.519, 24.046], [4.409, 9.551, 22.652], [9.794, 3.387, 20.925], [9.043, 9.494, 17.053], [0.905, 4.298, 22.653], [1.737, 2.83, 13.099], [2.682, 3.849, 17.725], [6.767, 4.576, 16.198], [0.872, 2.073, 18.226], [0.851, 1.242, 14.502], [5.649, 10.029, 17.253], [7.349, 9.618, 15.744], [9.194, 5.092, 16.548], [0.771, 3.092, 15.729], [8.72, 8.331, 13.79], [5.351, 1.192, 15.869], [7.633, 0.657, 20.294], [3.2, 0.877, 11.86], [3.49, 3.134, 15.605], [8.088, 2.814, 16.006], [7.855, 1.244, 14.646], [3.073, 5.729, 19.051], [6.346, 8.65, 20.848], [9.984, 7.732, 16.363], [2.103, 5.613, 16.15], [2.59, 0.653, 15.989], [3.525, 1.709, 18.292], [1.264, 5.549, 20.354], [6.365, 8.08, 14.52], [9.451, 6.4, 14.714], [10.826, 5.072, 13.606], [3.427, 7.184, 17.122], [3.623, 5.432, 13.658], [9.752, 0.485, 15.869], [10.41, 3.403, 12.251]]}, "run_times": ["melt and quench of 2 cells with the learned potential PET-MAD, 64 runs (174 atoms): 2,222 to 5,512 s each on 4 vCPUs (AMD EPYC, Intel Xeon).", "r²SCAN relaxation, 128 runs (174 atoms): 111 to 937 s each on 16 vCPUs (AMD EPYC, Intel Xeon).", "HSE06 single point, 4 runs (174 atoms): 446 to 554 s each on 16 vCPUs (AMD EPYC)."]}